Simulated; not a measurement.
{"formula": "RbLuMnS3", "space_group": "Cmcm", "property": "magnetic ground state among collinear orders", "method": {"name": "r²SCAN+rVV10", "program": "dft", "known_error": "On insulators without a U in our tests, it told rightly whether a magnet has a net moment or is an antiferromagnet in 124 of 135, missed measured ordered moments by 0.4 μB on average, and gave an order to 9 of 22 that really have none. Its competing phases and elements may have used any of our builds. Put on one zero, their energies agreed within 0.13 meV per atom in nine of ten, but about one magnetic run in fifty ended in another state."}, "notes": ["The moments are spins alone, and a site's is that within a sphere whose radius is about 0.4 of its atom's shortest bond.", "A label such as S2 counts that element's sites, in the structure's order.", "Without a U, the gap in r²SCAN+rVV10 of a compound with moments on an open d shell can be several times too narrow."], "caution": "Some of these results are doubtful; see the notes after them.", "structure": {"cell": {"a": 3.937, "b": 14.542, "c": 10.392}, "sites": [["Rb", "4c", 0, 0.2614, 0.25], ["Lu", "4a", 0, 0, 0], ["Mn", "4c", 0, 0.5409, 0.25], ["S", "4c", 0, 0.9462, 0.25], ["S", "8f", 0, 0.3796, 0.5545]], "relaxed_in": "r²SCAN+rVV10", "starting_structure": "a calculated one from the Open Quantum Materials Database"}, "values": {"magnetic_order": "antiferromagnetic", "kind_of_order_is_decided_in_this_method": true, "net_moment_μB_per_formula_unit": 0.0, "site_moments_μB": {"Mn": [3.96, -3.96], "S2": [0.04, -0.04]}, "list_of_orders": [{"order": "the ground state's order (spins opposed in all of the Mn–Mn pairs at 3.96 Å, none at 5.35 Å and half at 7.53 Å)", "energy_meV_per_magnetic_atom": -97}, {"order": "spins opposed in all of the Mn–Mn pairs at 3.96 Å, half at 5.35 Å and half at 7.53 Å", "energy_meV_per_magnetic_atom": -86}, {"order": "spins opposed in all of the Mn–Mn pairs at 3.96 Å, all at 5.35 Å and half at 7.53 Å", "energy_meV_per_magnetic_atom": -75}, {"order": "spins opposed in none of the Mn–Mn pairs at 3.96 Å, all at 5.35 Å and none at 7.53 Å", "energy_meV_per_magnetic_atom": -51}, {"order": "parallel spins", "energy_meV_per_magnetic_atom": 0}]}, "ground_state": {"method": "r²SCAN+rVV10", "program": "dft", "energy_above_hull_meV_per_atom": 4}, "notes_on_the_results": {"notes": ["By their coarse meshes of k-points, the list's energies can be several meV off.", "Spins are opposed in all of the Mn–Mn pairs at 3.94 Å and in none at 5.33 Å. The spins form alternating (110) layers, 3.8 Å apart.", "This is the lowest state found from nine collinear starts. The list's distances and energies, per Mn, are from rougher runs with fewer k-points, on the structure relaxed from parallel spins. With the two compared states relaxed and with the full k-points, this state lies 103 meV per Mn below parallel spins. The list leaves out further states, from −50 up."]}}